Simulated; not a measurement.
{"formula": "K2MnW3O12", "space_group": "R-3m", "property": "effective masses", "method": {"name": "r²SCAN+U without spin–orbit coupling or phonons, as the bare bands' conductivity masses, averaged over each edge's carriers at 300 K", "program": "The DFT code and BoltzTraP2 26.3.1"}, "notes": ["A carrier's mass is the harmonic mean over directions.", "The distance to the next band is the least at one k-point, among the states within 0.1 eV of the edge.", "A density-of-states mass is that of one band with both spins which would hold as many carriers.", "Spin–orbit coupling on its heavy atoms can change the masses markedly.", "The moments are held in their order, which a real crystal may have lost at 300 K. Another order, even of nearly the same energy, can halve or double a heavy mass.", "These masses can depend strongly on the U, and with the same U two codes differed by a quarter in one of our tests. Real carriers in such a crystal may hop as small polarons, which are left out.", "Coordinates of k are in the reciprocal axes of the conventional cell.", "The remaining notes are on the crystal's structure and ground state.", "In our tests on oxides, the gap in r²SCAN with a U missed measured ones by 0.5 eV on average, and was about as often too wide as too narrow.", "r²SCAN+U can choose the wrong magnetic order, or give one to a crystal that really has none."], "caution": "Some of these results are doubtful; see the notes after them.", "values": {"electron_mass_mₑ": 0.59, "electron_masses_by_direction_mₑ": {"in the ab plane": 0.93, "along c": 0.34}, "electron_density_of_states_mass_mₑ": 1.4, "effective_density_of_conduction_states_at_300_K_per_cm3": 4.2e+19, "conduction_bottom_at": "Γ", "distance_to_the_next_conduction_band_of_its_spin_eV": 0.0, "distance_to_the_conduction_bottom_of_the_other_spin_eV": 0.92, "hole_mass_mₑ": 3.1, "hole_masses_by_direction_mₑ": {"in the ab plane": 2.6, "along c": 5.1}, "hole_density_of_states_mass_mₑ": 7.0, "effective_density_of_valence_states_at_300_K_per_cm3": 4.6e+20, "valence_top_at": "near k = (0.38, 0.25, 0.5)", "distance_to_the_next_valence_band_of_its_spin_eV": 0.01, "distance_to_the_valence_top_of_the_other_spin_eV": 0.01}, "structure": {"cell": {"a": 7.234, "c": 17.139}, "sites": [["K", "6c", 0, 0, 0.3573], ["Mn", "3a", 0, 0, 0], ["W", "9d", 0.5, 0, 0.5], ["O", "18h", 0.1222, 0.8778, 0.9371], ["O", "18h", 0.124, 0.876, 0.1917]], "relaxed_in": "r²SCAN+U (U = 1.7 eV on Mn and 3 eV on W)", "starting_structure": "a calculated one from the Alexandria database"}, "ground_state": {"method": "r²SCAN+U", "program": "dft", "energy_above_hull_meV_per_atom": 32, "magnetic_order": "ferromagnetic"}, "notes_on_the_results": {"notes": ["Two bands of one spin meet at the conduction bottom, to within 5 meV.", "HSE06 puts the valence top at zone-boundary point k = (0, 0, 1.5), so the holes' masses may differ from these."], "on_the_method": {"known_error": "We have no test on magnets or on bands as narrow as its holes', whose masses depend strongly on the functional and the U, and whose real carriers often hop as small polarons."}}, "run_times": {"this_property": ["r²SCAN+U single point with band energies, 7 runs (18 atoms, 256 k-points, spin-polarised): from 23 s (bands at 1 k-point) to 57 s (bands at 320 k-points) on 16 vCPUs, summing to 4.3 min.", "BoltzTraP2, band interpolation and Boltzmann transport (18 atoms, 13 bands, 701 irreducible k-points): 22 s on 4 vCPUs (AMD EPYC).", "Together these used 71 vCPU-minutes."]}}